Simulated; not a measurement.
{"formula": "Ca2Ag2Al", "space_group": "C2/m", "property": "electric field gradients and quadrupole couplings", "method": {"name": "r²SCAN", "program": "dft", "known_error": "In our tests on 74 crystals, 83 quadrupole couplings of various elements lay typically 10% from the measured ones, and within 25% four times in five, though small ones can be far off."}, "notes": ["The gradients are for atoms at rest. Vzz is the tensor's principal value of largest size. A coupling is the size of eQVzz/h, for the isotope's tabulated quadrupole moment Q (Stone, IAEA, INDC(NDS)-0833, 2021). A site's number counts its element's sites in the structure's order."], "caution": "Some of these results are doubtful; see the notes after them.", "structure": {"cell": {"a": 11.171, "b": 4.541, "c": 10.946, "beta": 117.82}, "sites": [["Ca", "4i", -0.0029, 0, 0.168], ["Ca", "4i", 0.1918, 0, 0.6117], ["Ag", "4i", 0.3546, 0, 0.9357], ["Ag", "4i", 0.4934, 0, 0.6241], ["Al", "4i", 0.2765, 0, 0.1349]], "relaxed_in": "r²SCAN", "starting_structure": "a calculated one from the Alexandria database"}, "values": {"sites": {"Ca1": {"Vzz_1e21_V_per_m2": 1.48, "asymmetry": 0.32, "isotope": "43Ca", "quadrupole_coupling_size_MHz": 1.46, "highest_NQR_line_MHz": 0.309}, "Ca2": {"Vzz_1e21_V_per_m2": -1.12, "asymmetry": 0.41, "isotope": "43Ca", "quadrupole_coupling_size_MHz": 1.11, "highest_NQR_line_MHz": 0.234}, "Ag1": {"Vzz_1e21_V_per_m2": 5.37, "asymmetry": 0.99}, "Ag2": {"Vzz_1e21_V_per_m2": -8.03, "asymmetry": 0.42}, "Al": {"Vzz_1e21_V_per_m2": 1.52, "asymmetry": 0.04, "Vzz_axis": "along c", "isotope": "27Al", "quadrupole_coupling_size_MHz": 5.39, "highest_NQR_line_MHz": 1.62}}}, "ground_state": {"method": "r²SCAN", "program": "dft", "energy_above_hull_meV_per_atom": 39, "magnetic_order": "none"}, "notes_on_the_results": {"notes": ["By Löwdin's projections, Al's p orbital along the axis of Vzz holds 0.84 electrons, and the two across it 0.95 each on average. These counts move charge from anions to cations, so they compare only between sites with like neighbours, and to about 0.03 electron. In our tests an imbalance of under 0.2 electron followed the gradient poorly.", "At Ca1, Ca2, Ag1 and Ag2, a coarser mesh of k-points may change the gradient by up to a quarter, or by 0.04 × 10²¹ V/m² where it is small.", "Where the asymmetry is near 1, Vzz's sign and axis say little.", "The remaining notes are on the crystal's structure and ground state.", "The crystal lies 39 meV per atom above another structure of this formula, one from Alexandria in space group Immm."]}, "run_times": {"this_property": ["r²SCAN single point with electric field gradients, 2 runs (10 atoms): 26 s (960 k-points) and 39 s (1,620 k-points) on 16 vCPUs.", "r²SCAN single point (10 atoms, 450 k-points): 17 s on 16 vCPUs (AMD EPYC).", "Together these used 22 vCPU-minutes."]}}